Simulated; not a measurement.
{"formula": "HfAs2", "space_group": "I4/mcm", "property": "plasma frequency and Fermi velocity", "method": {"name": "r²SCAN", "program": "The DFT code and BoltzTraP2 26.3.1", "known_error": "In our tests on 28 metals, its plasma frequencies missed the measured ones by 13% in the median and were mostly too high, most of all in the magnets Fe and FeSn, at 1.7 and 2.6 times the measured."}, "notes": ["BoltzTraP2 interpolated the bands from 163 irreducible k-points. The sums over the Fermi surface are at 300 K, without spin–orbit coupling. The plasma frequency is Drude's, unscreened. All electrons are taken to have one mean free path λ, which isn't calculated. Correlations that make electrons heavier are left out."], "caution": "The crystal's structure or ground state is in some doubt; see the notes after the results.", "values": {"plasma_frequency_eV": 2.97, "rms_fermi_velocity_1e5_m_per_s": 6.94, "resistivity_times_mean_free_path_1e-16_ohm_m2": 39.1, "lowest_plasma_frequency_eV": 2.68, "highest_plasma_frequency_eV": 3.47, "resistivity_times_mean_free_path_along_best_axis_1e-16_ohm_m2": 29.0, "resistivity_times_mean_free_path_along_worst_axis_1e-16_ohm_m2": 47.5}, "structure": {"cell": {"a": 5.897, "c": 6.683}, "sites": [["Hf", "4a", 0, 0, 0.25], ["As", "8h", 0.1441, 0.6441, 0]], "relaxed_in": "r²SCAN", "starting_structure": "a calculated one from the Open Quantum Materials Database"}, "ground_state": {"method": "r²SCAN", "program": "dft", "energy_above_hull_meV_per_atom": 28, "magnetic_order": "none"}, "notes_on_the_results": {"notes": ["The plasma frequency is 2.68 eV in the ab plane and 3.47 along c, with a root mean square of 2.97. On their own k-mesh, these sums have 0.14 states per eV and atom at the Fermi level.", "The resistivity times λ is 47.5 × 10⁻¹⁶ Ω m² in the ab plane and 29.0 along c, with a harmonic mean of 39.1.", "The remaining notes are on the crystal's structure and ground state.", "The crystal lies 28 meV per atom above another structure of this formula, one from the Materials Project in space group Pnma."]}, "run_times": {"this_property": ["r²SCAN single point with band energies, 2 runs (6 atoms, 384 k-points): 15 s (bands at 75 k-points) and 16 s (bands at 163 k-points) on 4 vCPUs (Intel Xeon).", "r²SCAN single point with band energies (6 atoms, 384 k-points, bands at 320 k-points): 9 s on 16 vCPUs (AMD EPYC).", "BoltzTraP2, band interpolation and Boltzmann transport, 2 runs (6 atoms, 2 bands): 3 s (75 irreducible k-points) and 3 s (163 irreducible k-points) on 4 vCPUs (AMD EPYC).", "Together these used 4.9 vCPU-minutes."]}}